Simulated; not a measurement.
{"formula": "Sr2TiO4", "space_group": "I4/mmm", "property": "the optical frequencies, with the atoms that move in each", "method": {"name": "lattice dynamics at Γ, starting from the crystal as relaxed in AM05", "program": "VASP 6.6.1", "run_in": "AM05", "as_run": ["VASP calculated the vibrations at Γ from displacements in AM05, for the relaxed crystal."], "in_general": "The harmonic frequencies at the zone centre of the primitive cell are calculated in the ground state's own method and magnetic order, for a metal or an insulator. They leave out the longitudinal shift, anharmonicity and the rest of the zone, so they can't show that a crystal is stable. Against 15 or more crystals' measurements, r²SCAN's and HSE06's highest frequency was typically 2 or 3% off, more if soft. Our DFT code gives the force constants, or VASP the forces on displaced atoms, from which our own scripts take them. The scripts impose the crystal's symmetry and the acoustic sum rule, and find the modes."}, "notes": ["VASP calculated the vibrations at Γ from displacements in AM05, for the relaxed crystal."], "values": {"lowest_optical_vibration_at_Γ_in_cm⁻¹": 110, "highest_vibration_at_Γ_without_the_longitudinal_shift_in_cm⁻¹": 553}, "structure": {"cell": {"a": 3.88, "c": 12.518}, "sites": [["Sr", "4e", 0, 0, 0.3551], ["Ti", "2a", 0, 0, 0], ["O", "4c", 0, 0.5, 0], ["O", "4e", 0, 0, 0.1582]], "relaxed_in": "AM05", "starting_structure": "a measured one from the Crystallography Open Database"}, "notes_on_the_results": {"notes": ["Optical vibrations at Γ in cm⁻¹, each with the element that has the largest share of its kinetic energy: 110 (×2, 99% Sr), 112 (×2, 79% O), 176 (×2, 79% Ti), 198 (99% Sr), 206 (40% O), 225 (×2, 98% O), 267 (×2, 99% O), 303 (100% O), 342 (54% Ti), 476 (92% O), 535 (×2, 100% O), 553 (99% O). In a polar crystal these are the transverse frequencies.", "Each element's frequency in cm⁻¹, if one of its atoms moved in every primitive cell, all in step, with the other atoms held, as a root mean square over sites and directions: Sr 131, Ti 216 and O 354. That leaves out the forces between an atom and its own copies, the nearest 3.9 Å away, so an atom that moved alone could be far faster. The root mean square of all the frequencies at Γ, with the three acoustic ones as zero, is 289 cm⁻¹."]}, "run_times": {"this_calculation": ["VASP, AM05 forces in one displaced cell for Γ phonons, 10 runs (7 atoms, 147 k-points): 42 to 74 s each on 16 vCPUs, summing to 9.0 min."]}}